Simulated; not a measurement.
{"material": "amorphous Si₈₈B₁₂ oxynitride with 80% N", "family": "silicate glasses and oxynitrides", "design": {"base": "Si", "second": "B", "second_percent": 12, "third": null, "third_percent": 0, "fourth": null, "fourth_percent": 0, "nitrogen": 80}, "nominal_atomic_percent": {"B": 5.03, "N": 46.47, "O": 11.62, "Si": 36.89}, "method": "One cell of this glass, which learned potentials quenched from the melt and DFT then relaxed. One cell's values scatter about the glass's. Springs kept the hot anions from pairing. So fast a quench leaves more disorder than a real glass has, and the composition may really crystallise or unmix. VASP then calculated the cells in r²SCAN+rVV10 at one k-point, without spin. A cell counts as relaxed if no force is over 0.15 eV/Å. A learned potential proposes how the ions follow a strain or a field, and directions in which it slides are pinned. That can leave one cell's modulus a fifth too high. The moduli are Voigt's averages, an upper bound. Neighbours are counted within 1.32 times the cation's usual distance to its three nearest anions, and their means are over the cations. The mean bond length averages each kind of bond's median. The formation energy is from the elements' crystals and molecules, whose runs had their own cutoff and k-meshes, with no correction. The electrons' responses are plain r²SCAN's. The spectrum is of independent electrons on a finer mesh, with the empty bands raised by HSE06's shift. Tauc's line is fitted where α is 30,000 to 200,000 per cm, and no gap is given where it ends well below the cells' lowest transitions. The index is at 633 nm, from ε∞ in a finite field, with that spectrum's dispersion.", "check_against_measurements": {"summary": "Against measurements on dense films and bulk glasses of oxides and oxynitrides, this method's mean error, and its root-mean-square error in a change, were: density 1% low and 5% (45 cases); Young's modulus 18% low and 21% (29 cases); index 1% high and 3% (34 cases); dielectric constant κ 3% low and 37% (76 cases); Tauc gap 13% low and 23% (31 cases, and 1 with no value). Over amorphous materials of all sorts, they were 1% high and 2% for 50 bond lengths, and 1% high and 13% for 53 coordination numbers. No formation energy or thermal conductivity was compared.", "properties": {"density": {"bar": "met", "least_change_taken_as_resolved": "12%"}, "Young's modulus": {"bar": "missed, with an error in a change of 21% (23% among films), against a bar of 11% and 64% for predicting no change", "least_change_taken_as_resolved": "26%"}, "refractive index": {"bar": "missed, with an error in a change of 4.1% among films, against a bar of 3.5% and 19% for predicting no change", "least_change_taken_as_resolved": "7%"}, "dielectric constant κ": {"bar": "missed, with an error in a change of 37% (45% among films), against a bar of 15% and 90% for predicting no change", "least_change_taken_as_resolved": "45%"}, "Tauc gap": {"bar": "missed, with an error in a change of 23%, against a bar of 9% and 39% for predicting no change", "least_change_taken_as_resolved": "26%"}, "mean bond length": {"bar": "missed, with an error in a change of 2.7% among films, against a bar of 2% and 22% for predicting no change", "least_change_taken_as_resolved": "4%"}, "mean coordination number": {"bar": "missed, with an error in a change of 13% (15% among films), against a bar of 10% and 69% for predicting no change", "least_change_taken_as_resolved": "17%"}}}, "atoms_in_the_cell": {"B": 5, "N": 47, "O": 11, "Si": 37}, "density_g_per_cm3": 2.789, "youngs_modulus_gpa": 213.033, "mean_coordination": 3.857, "mean_bond_length_angstrom": 1.693, "formation_energy_ev_per_atom": -1.358, "static_dielectric_constant": 7.392, "refractive_index": 1.906, "tauc_gap_ev": 4.835, "bulk_modulus_gpa": 145.877, "shear_modulus_gpa": 84.765, "electronic_dielectric_constant": 3.542, "hse06_gap_between_levels_at_gamma_ev": 3.956, "failures": [], "structure_from_the_learned_potential": {"cubic_cell_side_angstrom": 10.488, "positions_angstrom": {"B": [[2.872, 9.356, 3.035], [6.442, 4.024, 0.988], [8.894, 0.843, 6.458], [10.413, 7.475, 6.736], [0.006, 2.678, 3.425]], "N": [[0.466, 3.57, 6.941], [3.55, 7.642, 8.201], [1.522, 0.213, 6.307], [4.175, 8.734, 3.213], [7.416, 8.735, 6.965], [6.514, 2.744, 1.743], [6.719, 3.285, 8.909], [8.152, 0.227, 2.079], [4.034, 0.007, 7.582], [5.43, 9.93, 5.442], [8.531, 0.218, 5.201], [4.636, 4.721, 7.787], [3.01, 2.536, 6.375], [5.673, 8.963, 9.318], [0.804, 8.181, 7.684], [6.932, 8.071, 1.334], [5.922, 6.374, 9.163], [1.695, 7.396, 10.285], [1.688, 1.885, 0.716], [4.265, 7.259, 0.876], [2.011, 9.016, 1.955], [0.835, 2.153, 4.553], [9.644, 8.379, 1.631], [3.55, 3.09, 2.583], [9.147, 2.218, 3.243], [10.06, 8.454, 5.736], [5.855, 6.482, 3.41], [2.072, 4.6, 4.716], [1.365, 5.666, 8.625], [2.316, 4.696, 0.583], [10.081, 5.62, 0.536], [2.832, 10.482, 3.928], [8.536, 6.269, 2.932], [8.553, 2.125, 7.027], [0.695, 3.671, 2.551], [7.476, 4.81, 0.523], [9.211, 2.615, 0.571], [5.634, 2.217, 6.556], [5.075, 4.41, 0.436], [0.154, 10.313, 3.477], [9.483, 4.216, 8.824], [3.522, 5.735, 2.727], [7.373, 5.09, 5.371], [4.727, 4.384, 5.0], [5.343, 6.945, 6.135], [8.26, 9.53, 9.799], [7.381, 8.297, 4.435]], "O": [[4.308, 1.352, 0.64], [5.222, 0.902, 3.129], [6.67, 0.505, 7.875], [9.993, 6.199, 6.791], [9.592, 0.008, 7.337], [2.544, 1.476, 8.846], [0.023, 1.679, 8.989], [3.14, 9.706, 10.08], [10.009, 4.778, 4.556], [0.056, 0.053, 0.653], [0.703, 6.444, 2.847]], "Si": [[0.034, 1.59, 0.119], [4.14, 9.2, 8.668], [4.496, 3.523, 6.508], [0.082, 5.016, 7.769], [9.828, 2.758, 7.979], [4.922, 2.081, 2.028], [6.209, 8.378, 5.767], [5.796, 4.602, 9.288], [9.032, 0.533, 3.585], [4.849, 6.447, 7.754], [0.364, 9.586, 6.834], [1.557, 3.246, 5.691], [5.868, 5.676, 4.993], [8.47, 8.999, 5.57], [8.226, 9.268, 0.939], [1.91, 7.274, 8.568], [2.783, 8.316, 0.619], [4.479, 7.149, 2.726], [5.412, 0.547, 6.741], [1.164, 5.73, 10.354], [2.925, 1.074, 10.354], [6.975, 2.321, 7.664], [3.538, 4.389, 3.805], [2.063, 3.287, 1.607], [9.84, 6.689, 1.888], [7.222, 7.379, 2.95], [3.828, 5.344, 1.047], [8.968, 4.322, 10.482], [1.347, 0.544, 4.536], [7.203, 9.47, 8.574], [0.836, 5.019, 3.609], [8.545, 5.342, 4.332], [0.354, 9.558, 1.94], [5.897, 7.596, 10.422], [8.131, 2.009, 1.794], [4.556, 10.227, 4.024], [2.707, 1.073, 7.261]]}}, "structure_relaxed_by_dft": {"cubic_cell_side_angstrom": 10.47, "positions_angstrom": {"B": [[2.865, 9.35, 3.02], [6.438, 4.033, 0.994], [8.87, 0.846, 6.444], [10.404, 7.467, 6.716], [10.462, 2.688, 3.422]], "N": [[0.468, 3.562, 6.937], [3.557, 7.623, 8.191], [1.523, 0.225, 6.295], [4.174, 8.723, 3.191], [7.401, 8.716, 6.951], [6.491, 2.747, 1.738], [6.706, 3.269, 8.92], [8.139, 0.234, 2.067], [4.039, 0.01, 7.582], [5.417, 9.909, 5.435], [8.503, 0.225, 5.191], [4.629, 4.706, 7.763], [3.011, 2.529, 6.346], [5.676, 8.943, 9.307], [0.82, 8.179, 7.664], [6.916, 8.048, 1.33], [5.921, 6.348, 9.138], [1.695, 7.385, 10.269], [1.677, 1.878, 0.713], [4.263, 7.242, 0.869], [2.003, 8.991, 1.955], [0.814, 2.156, 4.546], [9.613, 8.36, 1.639], [3.543, 3.086, 2.572], [9.112, 2.236, 3.245], [10.053, 8.446, 5.714], [5.845, 6.466, 3.401], [2.069, 4.602, 4.716], [1.369, 5.659, 8.602], [2.31, 4.683, 0.573], [10.069, 5.614, 0.541], [2.826, 10.467, 3.921], [8.522, 6.25, 2.941], [8.532, 2.126, 7.014], [0.688, 3.673, 2.547], [7.487, 4.817, 0.578], [9.191, 2.601, 0.567], [5.627, 2.215, 6.546], [5.068, 4.406, 0.419], [0.144, 10.312, 3.461], [9.468, 4.211, 8.821], [3.509, 5.728, 2.72], [7.353, 5.047, 5.361], [4.714, 4.372, 4.986], [5.335, 6.919, 6.115], [8.26, 9.528, 9.786], [7.37, 8.274, 4.433]], "O": [[4.303, 1.34, 0.642], [5.211, 0.909, 3.132], [6.666, 0.505, 7.874], [9.972, 6.193, 6.782], [9.568, 0.001, 7.32], [2.547, 1.48, 8.828], [0.02, 1.666, 8.968], [3.132, 9.681, 10.056], [9.995, 4.75, 4.55], [0.071, 0.03, 0.631], [0.702, 6.447, 2.859]], "Si": [[0.027, 1.576, 0.114], [4.145, 9.182, 8.66], [4.484, 3.512, 6.483], [0.079, 5.009, 7.759], [9.805, 2.755, 7.97], [4.91, 2.081, 2.025], [6.193, 8.356, 5.755], [5.756, 4.579, 9.242], [9.005, 0.549, 3.58], [4.846, 6.435, 7.731], [0.367, 9.577, 6.818], [1.549, 3.242, 5.679], [5.859, 5.653, 4.974], [8.459, 8.987, 5.559], [8.206, 9.257, 0.944], [1.911, 7.266, 8.555], [2.781, 8.294, 0.625], [4.473, 7.133, 2.715], [5.41, 0.547, 6.728], [1.16, 5.722, 10.33], [2.919, 1.079, 10.337], [6.962, 2.324, 7.658], [3.527, 4.38, 3.793], [2.051, 3.283, 1.602], [9.818, 6.673, 1.891], [7.212, 7.364, 2.948], [3.817, 5.327, 1.039], [8.955, 4.321, 0.011], [1.339, 0.554, 4.524], [7.202, 9.453, 8.561], [0.836, 5.016, 3.607], [8.526, 5.295, 4.323], [0.347, 9.536, 1.935], [5.902, 7.568, 10.399], [8.106, 2.018, 1.79], [4.551, 10.204, 4.018], [2.71, 1.077, 7.244]]}}, "run_times": ["melt and quench on the learned potential PET-MAD-S 1.6 (with VASP's single points, to correct its pressure), 6 runs (98 to 100 atoms): 10,245 to 10,602 s each on 4 vCPUs (AMD EPYC).", "r²SCAN+rVV10 relaxation in VASP, 6 runs (98 to 100 atoms): 248 to 352 s each on 16 vCPUs (AMD EPYC).", "r²SCAN response to a field in VASP, 4 runs (98 to 100 atoms): 665 to 1,272 s each on 16 vCPUs (AMD EPYC).", "r²SCAN+rVV10 force constants in VASP, 4 runs (98 to 100 atoms): 385 to 888 s each on 16 vCPUs (AMD EPYC).", "r²SCAN+rVV10 elastic constants in VASP, 6 runs (98 to 100 atoms): 385 to 816 s each on 16 vCPUs (AMD EPYC, Intel Xeon).", "HSE06 levels in VASP, 4 runs (98 to 100 atoms): 88 to 172 s each on 16 vCPUs (AMD EPYC).", "r²SCAN optical spectrum in VASP, 4 runs (98 to 100 atoms): 206 to 525 s each on 16 vCPUs (AMD EPYC, Intel Xeon)."]}